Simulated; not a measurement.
{"formula": "V10Ge6N", "space_group": "P-31m", "property": "electric field gradients and quadrupole couplings", "method": {"name": "r²SCAN", "program": "dft", "known_error": "In our tests on 74 crystals, none a known magnet or with a U, 83 quadrupole couplings lay typically 10% from the measured ones, but small ones can be far off, and in four salts with nearly degenerate d orbitals Fe's Mössbauer splittings were mostly 1.6 to 3 times too large."}, "notes": ["The gradients are for atoms at rest. Vzz is the tensor's principal value of largest size. A coupling is the size of eQVzz/h, for the isotope's tabulated quadrupole moment Q (Stone, IAEA, INDC(NDS)-0833, 2021). A site's number counts its element's sites in the structure's order.", "The remaining notes are on the crystal's structure and ground state.", "r²SCAN can give a metal moments that are too large, or that the real one lacks, and can choose the wrong order."], "caution": "Some of these results are doubtful; see the notes after them.", "structure": {"cell": {"a": 7.306, "c": 4.895}, "sites": [["V", "2c", "1/3", "2/3", 0], ["V", "2d", "1/3", "2/3", 0.5], ["V", "6k", 0.2308, 0, 0.2392], ["Ge", "6k", 0.4007, 0, 0.7453], ["N", "1a", 0, 0, 0]], "relaxed_in": "r²SCAN", "starting_structure": "a guess, made by putting other elements into another crystal's structure, and relaxing or resizing it with learned potentials"}, "values": {"sites": {"V1": {"Vzz_1e21_V_per_m2": -3.6, "asymmetry": 0.0, "Vzz_axis": "along c (towards a neighbouring V)", "isotope": "51V", "quadrupole_coupling_size_MHz": 4.53, "highest_NQR_line_MHz": 0.97}, "V2": {"Vzz_1e21_V_per_m2": -3.36, "asymmetry": 0.0, "Vzz_axis": "along c (towards a neighbouring V)", "isotope": "51V", "quadrupole_coupling_size_MHz": 4.23, "highest_NQR_line_MHz": 0.906}, "V3": {"Vzz_1e21_V_per_m2": 1.86, "asymmetry": 0.17, "isotope": "51V", "quadrupole_coupling_size_MHz": 2.34, "highest_NQR_line_MHz": 0.499}, "Ge": {"Vzz_1e21_V_per_m2": -9.46, "asymmetry": 0.79, "isotope": "73Ge", "quadrupole_coupling_size_MHz": 44.8, "highest_NQR_line_MHz": 7.08}, "N": {"Vzz_1e21_V_per_m2": -0.44, "asymmetry": 0.0, "isotope": "14N", "quadrupole_coupling_size_MHz": 0.218, "highest_NQR_line_MHz": 0.163}}}, "ground_state": {"method": "r²SCAN", "program": "dft", "energy_above_hull_meV_per_atom": 0, "magnetic_order": "ferrimagnetic", "kind_of_order_is_decided_in_this_method": false}, "notes_on_the_results": {"notes": ["By Löwdin's projections, V1's d orbitals hold 4.08 electrons, and dxy + dx²−y² − (dxz + dyz)/2 − dz² is −0.09, with z along the axis of Vzz; V2's d orbitals hold 4.10 electrons, and dxy + dx²−y² − (dxz + dyz)/2 − dz² is −0.07, with z along the axis of Vzz; V3's d orbitals hold 3.96 electrons, and dxy + dx²−y² − (dxz + dyz)/2 − dz² is +0.13, with z along the axis of Vzz. These counts move charge from anions to cations, so they compare only between sites with like neighbours, and to about 0.03 electron. A positive imbalance makes Vzz more positive, but uneven p orbitals, which aren't counted, often outweigh it.", "At Ge and N, a coarser mesh of k-points may change the gradient by up to a quarter, or by 0.04 × 10²¹ V/m² where it is small.", "The gradients are those of the magnetic state, whose order, uneven filling of the orbitals or slight distortion can give a site a gradient or an asymmetry that the structure's symmetry forbids. Where it makes a site's atoms differ, the largest is given. Vzz runs from +0.86 to +1.86 at V3. An NQR line leaves out the hyperfine field of that order, which would split it.", "The remaining notes are on the crystal's structure and ground state.", "The magnetic order is undecided, since the lowest states are too close to rank with confidence.", "In its magnetic order, a distortion shifts atoms by up to 0.02 Å, which is averaged out in the structure that is given."]}, "run_times": {"this_property": ["r²SCAN single point with electric field gradients, 2 runs (17 atoms, spin-polarised): 1.8 min (490 k-points) and 3.2 min (1,053 k-points) on 16 vCPUs (AMD EPYC).", "r²SCAN single point (17 atoms, 490 k-points, spin-polarised): 2.4 min on 16 vCPUs (AMD EPYC).", "Together these used 1.9 vCPU-hours."]}}